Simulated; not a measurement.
{"formula": "Sr2PdCuAl4", "space_group": "Amm2", "property": "Bader charges", "method": {"name": "r²SCAN, with Bader's analysis of the density", "program": "our DFT code", "known_error": "In our tests on over 100 crystals, our DFT code's and VASP's mean charges of an element differed by 0.01 e in the median, and by about 0.3 e at most, in perchlorates, where our DFT code's match a calculation with all the electrons."}, "notes": ["Sites are numbered by element in the order of the structure's list, and are given only where an element's atoms differ by 0.05 e or more.", "A Bader charge is not an oxidation state: in a salt it's usually smaller, and in an alloy it also counts how the atoms share the space.", "Our own script averages the atoms' charges, and gives any maximum of the density on a bond between two like atoms of a non-metal or metalloid to those atoms.", "Electrons between the atoms, as in an electride, count as an atom's unless the density has a maximum there."], "values": {"mean_charges_e": {"Sr": 1.32, "Pd": -3.03, "Cu": -2.29, "Al": 0.67}, "charges_of_unlike_sites_e": {"Al1": 0.76, "Al2": 0.57}, "mean_basin_volumes_Å3": {"Sr": 20.7, "Pd": 33.8, "Cu": 27.2, "Al": 18.6}}, "structure": {"cell": {"a": 7.319, "b": 4.186, "c": 11.525}, "sites": [["Sr", "2a", 0, 0, 0], ["Sr", "2b", 0.5, 0, 0.0908], ["Pd", "2a", 0, 0, 0.2706], ["Cu", "2b", 0.5, 0, 0.8182], ["Al", "4c", 0.1915, 0, 0.7272], ["Al", "4c", 0.3162, 0, 0.3654]], "relaxed_in": "r²SCAN", "starting_structure": "a calculated one from the Open Quantum Materials Database"}, "ground_state": {"method": "r²SCAN", "program": "our DFT code", "energy_above_hull_meV_per_atom": 1, "magnetic_order": "none"}, "run_times": {"this_property": ["Our DFT code, r²SCAN single point with Bader charges (8 atoms, 540 k-points): 29 s on 4 vCPUs (AMD EPYC)."]}}